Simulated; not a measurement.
{"formula": "YRu3Si2", "space_group": "P6/mmm", "property": "phonon-limited electrical resistivity", "method": {"name": "An attempt at harmonic phonons and their coupling to the electrons by linear response in r²SCAN, without spin–orbit coupling", "program": "dft", "known_error": "In our tests, several metals that have been made had an imaginary phonon in PBEsol, and of the 48 that didn't, three had one in r²SCAN."}, "notes": ["The run wasn't on the structure given, but on the one to which it relaxes again in r²SCAN without moments."], "caution": "The crystal's structure or ground state is in some doubt; see the notes after the results.", "values": {"resistivity_300K_microohm_cm": null}, "structure": {"cell": {"a": 5.52, "c": 3.63}, "sites": [["Y", "1a", 0, 0, 0], ["Ru", "3g", 0.5, 0, 0.5], ["Si", "2c", "1/3", "2/3", 0]], "relaxed_in": "r²SCAN", "starting_structure": "a calculated one from the Materials Project"}, "ground_state": {"method": "r²SCAN", "program": "dft", "energy_above_hull_meV_per_atom": 113, "magnetic_order": "ferromagnetic", "kind_of_order_is_decided_in_this_method": false}, "notes_on_the_results": {"notes": ["No value is given. The ground state has moments, which a run in PBEsol didn't keep, and this calculation is of the crystal without them.", "In r²SCAN it has an imaginary harmonic phonon, of 14.5i meV at q = (0, 0, 0.5) in the reciprocal axes of the cell that is given. The crystal may distort, or be held by its atoms' own motion, or the functional may be wrong. Over the two modes of that frequency, Si has 63% of the atoms' mean square displacement and Ru 37%. That displacement is 63% in the plane of a and b and 37% along c. Of the mean square motion between Si and its nearest neighbours (Ru), nearly all is across the bonds.", "The remaining notes are on the crystal's structure and ground state.", "The magnetic order is undecided, since the lowest states are too close to rank with confidence. DFT often gives a metal weak moments that the real one lacks, so this one's may not be real.", "The ground state leaves out spin–orbit coupling, which is strong on Ru, and can change or remove the moments, and with them the order and any gap."]}, "run_times": {"this_property": ["r²SCAN single point, 2 runs (6 atoms): 6 s (112 k-points) and 14 s (1,134 k-points) on 4 vCPUs (Intel Xeon).", "r²SCAN relaxation (6 atoms, 490 k-points, 5 steps): 15 s on 4 vCPUs (Intel Xeon).", "r²SCAN relaxation (6 atoms, 1,134 k-points, 5 steps): 5 s on 16 vCPUs (AMD EPYC).", "r²SCAN DFPT electron–phonon coupling with its ground state, Boltzmann resistivity and Eliashberg equations, stopped early after an imaginary phonon (6 atoms, 432 k-points, 16-point q-mesh): 97 s on 16 vCPUs (Intel Xeon).", "Together these used 30 vCPU-minutes."]}}